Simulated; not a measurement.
{"formula": "NaMnBr2Cl", "space_group": "Cmcm", "property": "Bader charges", "method": {"name": "r²SCAN+U+rVV10 (U = 1.7 eV on Mn), with Bader's analysis of the density", "program": "our DFT code", "known_error": "In our tests on over 100 crystals, our DFT code's and VASP's mean charges of an element differed by 0.01 e in the median, and by about 0.3 e at most, in perchlorates, where our DFT code's match a calculation with all the electrons."}, "notes": ["A Bader charge is not an oxidation state: in a salt it's usually smaller, and in an alloy it also counts how the atoms share the space.", "Our own script averages the atoms' charges, and gives any maximum of the density on a bond between two like atoms of a non-metal or metalloid to those atoms.", "The remaining notes are on the crystal's structure and ground state.", "In our tests on five chlorides and bromides, the gap in r²SCAN with a U was up to 1.5 eV too narrow.", "r²SCAN+U+rVV10 can choose the wrong magnetic order, or give one to a crystal that really has none."], "values": {"mean_charges_e": {"Na": 0.89, "Mn": 1.4, "Br": -0.75, "Cl": -0.8}, "mean_basin_volumes_Å3": {"Na": 9.8, "Mn": 12.0, "Br": 34.4, "Cl": 29.3}}, "structure": {"cell": {"a": 3.889, "b": 12.908, "c": 9.551}, "sites": [["Na", "4c", 0, 0.2712, 0.25], ["Mn", "4a", 0, 0, 0], ["Br", "8f", 0, 0.3632, 0.5593], ["Cl", "4c", 0, 0.9263, 0.25]], "relaxed_in": "r²SCAN+U+rVV10 (U = 1.7 eV on Mn)", "starting_structure": "a calculated one from the Alexandria database"}, "ground_state": {"method": "r²SCAN+U+rVV10", "program": "our DFT code", "energy_above_hull_meV_per_atom": 20, "magnetic_order": "antiferromagnetic"}, "run_times": {"this_property": ["Our DFT code, r²SCAN+U+rVV10 single point with Bader charges (20 atoms, 80 k-points, spin-polarised): 31 s on 16 vCPUs (Intel Xeon)."]}}